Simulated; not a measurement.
{"formula": "C12H20MnN6O8S2", "space_group": "C2/m", "property": "magnetic ordering temperature, exchange couplings and magnons", "method": {"name": "r²SCAN+rVV10 fit to collinear orders' energies, with a classical Monte Carlo", "program": "The DFT code and UppASD 6.0.2", "known_error": "On insulators in our tests, it came within a quarter of the measured ordering temperature for 8 of 17, and was mostly too high."}, "notes": ["These values belong to the calculated collinear order, which may well not be the real one, and another order would have others.", "The couplings are from the energies of collinear orders, with the relaxed crystal held. 10 runs were made, in cells of up to 98 atoms. The k-meshes have 12 to 15 points.", "The model leaves out anisotropy, which can hold a collinear order against a small gain.", "The Curie–Weiss temperature is much rougher than an ordering temperature, and can have the wrong sign where couplings compete.", "A coupling's neighbours are the number of such pairs that an atom of its first site has, on average.", "With the same couplings, quantum spins S would have mean-field and Curie–Weiss temperatures (S + 1)/S times as large as these classical ones.", "For Cr, Mn, Fe and Ni, r²SCAN's couplings are about 1.2 to 2.2 times too strong (judging by Alaei et al., arXiv:2504.15764). Classical spins order too low, which partly hides that in the temperature.", "The remaining notes are on the crystal's structure and ground state.", "Without a U, the gap in r²SCAN+rVV10 of a compound with moments on an open d shell can be several times too narrow.", "r²SCAN+rVV10 can choose the wrong magnetic order, or give one to a crystal that really has none."], "caution": "Some of these results are doubtful; see the notes after them.", "values": {"curie_temperature_K": null, "mean_field_temperature_K": null, "curie_weiss_temperature_K": -1.5, "model_keeps_the_order": false, "magnon_bandwidth_meV": null, "mean_spins_with_what_they_induce_μB": {"Mn": 5.0}, "chief_couplings": [{"pair": "Mn–Mn", "distance_Å": 6.57, "neighbours": 2, "J_meV": -0.05}, {"pair": "Mn–Mn", "distance_Å": 9.03, "neighbours": 4, "J_meV": -0.07}, {"pair": "Mn–Mn", "distance_Å": 10.02, "neighbours": 2, "J_meV": 0.0}]}, "structure": {"cell": {"a": 16.832, "b": 6.565, "c": 10.025, "beta": 113.36}, "sites": [["Mn", "2a", 0, 0, 0], ["C", "4i", 0.1021, 0, 0.4626], ["C", "4i", 0.1841, 0, 0.5924], ["C", "4i", 0.2105, 0, 0.188], ["C", "4i", 0.2519, 0, 0.8477], ["C", "4i", 0.2648, 0, 0.5882], ["C", "4i", 0.3317, 0, 0.842], ["O", "4i", 0.1037, 0, 0.7309], ["O", "4i", 0.4129, 0, 0.702], ["O", "8j", 0.0333, 0.2398, 0.8776], ["N", "4i", 0.1343, 0, 0.1448], ["N", "4i", 0.1788, 0, 0.7249], ["N", "4i", 0.3379, 0, 0.7115], ["H", "4i", 0.1142, 0, 0.3637], ["H", "4i", 0.244, 0, 0.9495], ["H", "4i", 0.275, 0, 0.4879], ["H", "4i", 0.3909, 0, 0.9388], ["H", "8j", 0.0129, 0.3249, 0.1911], ["H", "8j", 0.0664, 0.185, 0.8247], ["H", "8j", 0.0637, 0.1335, 0.4642], ["S", "4i", 0.3152, 0, 0.2479]], "relaxed_in": "r²SCAN+rVV10", "starting_structure": "a measured one from the Crystallography Open Database"}, "ground_state": {"method": "r²SCAN+rVV10", "program": "dft", "energy_above_hull_meV_per_atom": 324, "magnetic_order": "ferromagnetic", "kind_of_order_is_decided_in_this_method": false}, "notes_on_the_results": {"notes": ["They are fitted to E = −Σ J e·e over pairs of unit vectors, so a positive J favours parallel spins. There are 3 couplings, out to 10.0 Å, which take in those of longer bonds. The fit misses the energies by 0.00 meV per spin, where those energies span 0.30 meV per spin. One of the orders lies 0.30 meV per spin below the calculated order.", "All of one atom's couplings add up to: Mn −0.40 meV.", "Cooled in UppASD, the model ends in a spiral or canted state, 0.31 meV per spin below this order. In that state the Mn–Mn pairs at 6.57 Å that are parallel in this order have a mean cosine of +0.17, and the Mn–Mn pairs at 9.03 Å that are parallel in this order have a mean cosine of −0.77.", "In a classical Monte Carlo (UppASD) the cooled state orders at 0.21 K, against 0.79 K in mean field. Since that state isn't the collinear order that was calculated, neither of its temperatures is given as a value. In one direction its order has next to no stiffness, since its layers or chains are hardly coupled or since couplings cancel, and a lone layer or chain of such spins never quite orders. So the Monte Carlo's figure is only an estimate: the temperature at which the order spreads across the finite sample that was simulated, or across one of its layers. Whether and where the real crystal orders would depend on its anisotropy and on quantum fluctuations, which are left out.", "The remaining notes are on the crystal's structure and ground state.", "Its volume ends 7% smaller than in the measured structure from which it began. The calculation leaves out thermal and zero-point expansion.", "The magnetic order is undecided, since the lowest states are too close to rank with confidence."]}, "run_times": {"this_property": ["r²SCAN+rVV10 single point, 10 runs (98 atoms, spin-polarised): from 11 s to 43 s (both of those: 12 k-points) on 16 vCPUs, summing to 3.0 min.", "UppASD, classical Heisenberg Monte Carlo temperature scan with the model's ground state (1 spin and 4 couplings per cell, supercells of some thousands of spins): 2.6 min on 16 vCPUs (AMD EPYC).", "Together these used 90 vCPU-minutes."]}}